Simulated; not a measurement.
{"formula": "KMgF3", "space_group": "Pm-3m", "property": "relaxed structure and ground state", "method": {"name": "r²SCAN0", "program": "dft", "in_general": "The crystal is relaxed with density functional theory in a plane-wave PAW code, using r²SCAN0, a hybrid of r²SCAN with a quarter of exact exchange, with spin. DFT starts from a learned potential's guess (PET-MAD or PET-OMat) where that lies near the starting structure, and from the starting structure too where the guess goes far. A few collinear magnetic orders are tried wherever a moment survives, and the relaxation keeps the starting symmetry unless such an order lowers it. All this is at 0 K, for perfectly ordered crystals, without zero-point energy, spin–orbit coupling, a Hubbard U or long-range dispersion forces. Here r²SCAN relaxes each crystal first and searches its magnetic orders. r²SCAN0 then relaxes it again on a coarser k-mesh, and its energy is corrected to the usual mesh by the change that r²SCAN shows between the two. In HSE06, where we tested it, that leaves an error of about 2 meV per atom in an insulator, and up to 20 in a metal. Where both functionals give a crystal no moments and a gap of over 0.15 eV, and r²SCAN shows that the coarser mesh displaces its structure, that is corrected in the same way."}, "values": {"volume_Å3_per_atom": 12.38, "density_g_per_cm3": 3.23, "formation_energy_eV_per_atom": -3.652, "band_gap_eV": 11.12, "least_direct_gap_eV": 11.42, "magnetic_order": "none"}, "structure": {"cell": {"a": 3.956}, "sites": [["K", "1a", 0, 0, 0], ["Mg", "1b", 0.5, 0.5, 0.5], ["F", "3c", 0, 0.5, 0.5]], "relaxed_in": "r²SCAN0", "starting_structure": "a measured one from the Crystallography Open Database", "before_relaxation": {"space_group": "Pm-3m", "cell": {"a": 3.99}, "sites": [["K", "1a", 0, 0, 0], ["Mg", "1b", 0.5, 0.5, 0.5], ["F", "3c", 0, 0.5, 0.5]]}}, "measured": ["Measured at an unlisted temperature: a = 3.990 Å (Chakhmouradian et al., Physics and Chemistry of Minerals, 2001; COD 9006966). The relaxed volume is 2.5% smaller."], "notes_on_the_results": {"notes": ["Relaxed KMgF₃: space group Pm-3m, 5 atoms in the primitive cell, 12.38 Å³ per atom, 3.23 g/cm³", "Neighbours: K has 12 F at 2.80 Å [KF₁₂ cuboctahedron]. Mg has 6 F at 1.98 Å [MgF₆ octahedron]. F has 2 Mg at 1.98 Å (180° apart) and 4 K at 2.80 Å. The shortest K–Mg distance is 3.43 Å, K–K 3.96 Å and Mg–Mg 3.96 Å.", "Formation energy: −3.652 eV per atom, from bcc K (space group Im-3m), hcp Mg (space group P6_3/mmc) and F₂ molecules.", "Magnetism: no moments.", "r²SCAN had relaxed the crystal to 12.62 Å³ per atom.", "Band gap (r²SCAN0): 11.12 eV, indirect, from R to Γ. The least direct gap is 11.42 eV, at Γ. On this structure r²SCAN's gap is 8.45 eV, and its least direct gap is 8.76 eV."]}, "run_times": {"this_calculation": ["r²SCAN single point, 4 runs (5 atoms): from 1 s (686 k-points) to 3 s (128 k-points, spin-polarised) on 4 vCPUs, summing to 7 s.", "r²SCAN relaxation (5 atoms, 128 k-points, 4 steps): 3 s on 4 vCPUs (Intel Xeon).", "r²SCAN0 relaxation (5 atoms, 54 k-points, 4 steps): 6 s on 16 vCPUs (AMD EPYC).", "r²SCAN single point with band energies, 2 runs (5 atoms, 128 k-points): 1 s (bands at 44 k-points) and 1 s (bands at 4 k-points) on 4 vCPUs (AMD EPYC).", "r²SCAN0 single point with band energies (5 atoms, 5×5×5 k-mesh, bands at 1 k-point): 4 s on 16 vCPUs (AMD EPYC).", "Together these used 3.5 vCPU-minutes."]}}